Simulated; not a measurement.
{"formula": "Sc7Pd2TeSe", "space_group": "Imm2", "property": "electric field gradients and quadrupole couplings", "method": {"name": "r²SCAN", "program": "dft", "known_error": "In our tests on 74 crystals, 83 quadrupole couplings of various elements lay typically 10% from the measured ones, and within 25% four times in five, though small ones can be far off."}, "notes": ["The gradients are for atoms at rest. Vzz is the tensor's principal value of largest size. A coupling is the size of eQVzz/h, for the isotope's tabulated quadrupole moment Q (Stone, IAEA, INDC(NDS)-0833, 2021). A site's number counts its element's sites in the structure's order.", "Spin–orbit coupling is left out, which can move the gradients at and beside Te. In our tests it moved some heavy elements' by next to nothing, and Bi's in Bi₂Se₃ by over half."], "caution": "Some of these results are doubtful; see the notes after them.", "structure": {"cell": {"a": 3.725, "b": 14.339, "c": 8.903}, "sites": [["Sc", "2a", 0, 0, 0], ["Sc", "4d", 0, 0.1227, 0.3944], ["Sc", "4d", 0, 0.3214, 0.6139], ["Sc", "4d", 0, 0.3542, 0.254], ["Pd", "4d", 0, 0.2407, 0.9259], ["Te", "2a", 0, 0, 0.654], ["Se", "2b", 0, 0.5, 0.7478]], "relaxed_in": "r²SCAN", "starting_structure": "a calculated one, made by putting other elements into a structure from the Materials Project or the Crystallography Open Database and relaxing it with the learned potential PET-OMat"}, "values": {"sites": {"Sc1": {"Vzz_1e21_V_per_m2": 2.51, "asymmetry": 0.56, "Vzz_axis": "along c (towards a neighbouring Te)", "isotope": "45Sc", "quadrupole_coupling_size_MHz": 13.3, "highest_NQR_line_MHz": 2.76}, "Sc2": {"Vzz_1e21_V_per_m2": -2.14, "asymmetry": 0.45, "Vzz_axis": "at 45° to its shortest bond (to Pd)", "isotope": "45Sc", "quadrupole_coupling_size_MHz": 11.4, "highest_NQR_line_MHz": 2.39}, "Sc3": {"Vzz_1e21_V_per_m2": 2.67, "asymmetry": 0.5, "Vzz_axis": "at 64° to its shortest bond (to Pd)", "isotope": "45Sc", "quadrupole_coupling_size_MHz": 14.2, "highest_NQR_line_MHz": 2.97}, "Sc4": {"Vzz_1e21_V_per_m2": -0.59, "asymmetry": 0.66, "Vzz_axis": "at 47° to its shortest bond (to Pd)", "isotope": "45Sc", "quadrupole_coupling_size_MHz": 3.14, "highest_NQR_line_MHz": 0.642}, "Pd": {"Vzz_1e21_V_per_m2": null}, "Te": {"Vzz_1e21_V_per_m2": -8.92, "asymmetry": 0.36}, "Se": {"Vzz_1e21_V_per_m2": 0.94, "asymmetry": 0.11}}}, "ground_state": {"method": "r²SCAN", "program": "dft", "energy_above_hull_meV_per_atom": 25, "magnetic_order": "none"}, "notes_on_the_results": {"notes": ["In 10²¹ V/m², Vzz comes out as +12.2 (asymmetry 0.62) at Pd. That isn't given as a value, since it's what is left of large parts that cancel, on which our codes have disagreed.", "At Te and Se, a coarser mesh of k-points may change the gradient by up to a quarter, or by 0.04 × 10²¹ V/m² where it is small."]}, "run_times": {"this_property": ["r²SCAN single point with electric field gradients, 2 runs (11 atoms): 17 s (432 k-points) and 32 s (864 k-points) on 16 vCPUs (AMD EPYC)."]}}